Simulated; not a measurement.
{"formula": "C12H12EuNaO12", "space_group": "C222_1", "property": "refractive index and optical absorption", "method": {"name": "r²SCAN+rVV10 by independent particles, moved to HSE06's gap, without excitons, local fields, phonons or spin–orbit coupling", "program": "dft", "known_error": "We have no test on magnets, and in our tests on 54 other crystals with direct gaps over 1.2 eV, it missed the refractive index measured below the gap by 3% on average."}, "notes": ["Spin–orbit coupling, which is left out, splits a partly filled f shell, and may change the gap and this spectrum markedly.", "The onsets share the error of HSE06's gap. We have no test on trivalent europium, whose empty 4f level may set the gap, and in our tests on three chalcogenides of divalent europium, whose gaps start from 4f levels, HSE06 was 1 to 1.5 eV narrower than the measured gap.", "The remaining notes are on the crystal's structure and ground state.", "r²SCAN puts Eu's filled 4f levels too high, which narrows the gap of a compound of divalent Eu or closes it, and its volume can be 5% too small. It also binds trivalent Eu too weakly, by about 0.6 eV for each Eu atom beyond its usual error, in our test against measurement.", "Beside the open 4f shell of trivalent Ce, Eu or Yb, the gap in r²SCAN+rVV10 usually opens at the 4f levels, and was 4 to 8 times too narrow in our tests on five oxides.", "r²SCAN+rVV10 can choose the wrong magnetic order, or give one to a crystal that really has none."], "caution": "Some of these results are doubtful; see the notes after them.", "structure": {"cell": {"a": 6.805, "b": 30.416, "c": 7.496}, "sites": [["Na", "4b", 0, 0.1404, 0.25], ["Eu", "4b", 0, 0.6944, 0.25], ["H", "8c", 0.1203, 0.1045, 0.5978], ["H", "8c", 0.1124, 0.3478, 0.3769], ["H", "8c", 0.107, 0.1002, 0.9134], ["H", "8c", 0.2227, 0.2886, 0.23], ["H", "8c", 0.1865, 0.0494, 0.2256], ["H", "8c", 0.1866, 0.0324, 0.7763], ["C", "4b", 0, 0.4136, 0.25], ["C", "4b", 0, 0.4627, 0.25], ["C", "4b", 0, 0.554, 0.25], ["C", "4b", 0, 0.6027, 0.25], ["C", "8c", 0.0909, 0.2847, 0.3118], ["C", "8c", 0.1044, 0.2417, 0.4141], ["C", "8c", 0.1769, 0.4857, 0.2642], ["C", "8c", 0.1774, 0.4688, 0.7366], ["O", "8c", 0.012, 0.1012, 0.5151], ["O", "8c", 0.0396, 0.241, 0.5699], ["O", "8c", 0.0774, 0.3194, 0.4376], ["O", "8c", 0.1598, 0.3935, 0.281], ["O", "8c", 0.1611, 0.3764, 0.739], ["O", "8c", 0.1776, 0.2089, 0.3347]], "relaxed_in": "r²SCAN+rVV10", "starting_structure": "a measured one from the Crystallography Open Database"}, "values": {"refractive_index_at_long_wavelengths": 1.65, "electronic_permittivity": 2.71, "refractive_index_at_589_nm": 1.69, "refractive_index_at_589_nm_by_polarisation": {"along a": 1.69, "along b": 1.79, "along c": 1.58}, "birefringence_at_long_wavelengths": 0.183, "birefringence_at_589_nm": 0.21, "abbe_number": null, "onset_of_direct_absorption_at_1_per_μm_eV": 2.54, "onset_above_band_gap_eV": 0.25, "onset_of_direct_absorption_at_10_per_μm_eV": 5.71, "direct_absorption_at_589_nm_per_μm": 0, "efficiency_of_an_ideal_solar_cell_0.5_μm_thick_by_direct_absorption_percent": 9.4}, "ground_state": {"method": "r²SCAN+rVV10", "program": "dft", "energy_above_hull_meV_per_atom": 141, "magnetic_order": "ferromagnetic", "kind_of_order_is_decided_in_this_method": false}, "notes_on_the_results": {"notes": ["Every transition is moved up by 1.91 eV, which makes the least direct gap 2.29 eV, as in HSE06. That is also its band gap.", "The transition across r²SCAN+rVV10's least direct gap, at Γ, is forbidden or nearly so: its Kane energy 2|p|²/m is under 0.01 eV. No transition at that point up to 3.0 eV higher has a mean Kane energy of 1 eV.", "The polarisations' onsets lie close together: their spread, from where one reaches 1 per μm to where all do, is 0.02 eV.", "Up to 9 eV, the mean ε₂, smoothed by 0.1 eV, has peaks of 0.33 at 3.4 eV, 4.2 at 6.0 eV and 3.0 at 7.4 eV.", "The mean index rises by 0.1356 from 656 to 486 nm, for an Abbe number of 5.1, which doesn't count, since the crystal absorbs at or near those wavelengths.", "Sunlight (AM1.5G) offers 9.1 mA/cm² above the band gap of 2.29 eV, of which a film 500 nm thick on a mirror, with no reflection at its front, absorbs 5.2. With only the radiative loss of a perfect absorber with that gap, a film's efficiency would be 9.4%. That is as uncertain as the absorption near the edge.", "The shift exceeds the gap that it corrects, so the strength of the absorption near the edge is uncertain. Where that absorption is strong, the index is uncertain too, even at long wavelengths. In a magnet one shift for all transitions is crude, and those within an ion's own shell, which colour many such crystals, are missing. Local fields would lower the index and the absorption most for light polarised perpendicular to its layers. In our tests on four layered semiconductors, that index less the one within the layers was 0.2 to 0.6 too high, so a large birefringence may be half the real one, and a small one many times too small or of the wrong sign. r²SCAN+rVV10 misplaces the f levels of Eu, so the transitions from or to them are unreliable.", "The remaining notes are on the crystal's structure and ground state.", "Its Eu has a moment of about 6 μB, which marks it as trivalent, or nearly so. The real trivalent ion has no moment in its ground state, since its orbital moment, which is left out here, cancels its spin. r²SCAN+rVV10 also puts its one empty majority-spin 4f level at or just above the Fermi level, which closes any real gap or makes it far too narrow.", "The magnetic order is undecided, since the lowest states are too close to rank with confidence."]}, "run_times": {"this_property": ["HSE06 single point with band energies (76 atoms, 15 k-points, bands at 5 k-points, spin-polarised): 2.0 min on 32 vCPUs (AMD EPYC).", "r²SCAN+rVV10 single point with independent-particle optics (76 atoms, 48 k-points, 24-point k-mesh for the optics, 374 bands, k·p interpolation between the k-points, spin-polarised): 3.6 min on 16 vCPUs (AMD EPYC).", "r²SCAN+rVV10 single point with independent-particle optics (76 atoms, 48 k-points, 1 k-point for the optics, 108 empty bands, spin-polarised): 5.1 min on 16 vCPUs (AMD EPYC).", "Together these used 3.4 vCPU-hours."]}}